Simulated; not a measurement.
{"formula": "Y6Se3S2", "space_group": "R-3m", "property": "relaxed structure and formation energy", "method": {"name": "r²SCAN+rVV10", "program": "dft", "known_error": "On compounds with a large volume per atom in our tests, it missed measured formation enthalpies by 0.06 eV per atom and volumes by 1.7% on average. Its competing phases and elements may have used one too. Put on one zero, their energies agreed within 0.13 meV per atom in nine of ten, but about one magnetic run in fifty ended in another state."}, "notes": ["A learned potential took the relaxation's first steps, and DFT finished it. No distortion of lower symmetry was looked for, except any that an order of spins or orbitals brings, so the crystal may be unstable against one.", "The hull is built from a list of measured and predicted phases of these elements, in the same method. Most of those were relaxed by a learned potential and then loosely by DFT, which in a few left the potential's cell as it was.", "In our tests the cohesive energies of 22 transition metals missed by 0.4 eV per atom on average, and a compound carries its elements' errors in proportion.", "The states at the Fermi level are averaged over about 0.1 eV.", "A label such as Y1 counts that element's sites, in the structure's order.", "The formation energy is relative to hcp Y (ferromagnetic in r²SCAN+rVV10, unlike the real metal; the moments lower that metal by about 40 meV per Y atom), trigonal Se and orthorhombic S₈."], "structure": {"cell": {"a": 3.945, "c": 58.487}, "sites": [["Y", "6c", 0, 0, 0.0896], ["Y", "6c", 0, 0, 0.1915], ["Y", "6c", 0, 0, 0.3617], ["Se", "3a", 0, 0, 0], ["Se", "6c", 0, 0, 0.2745], ["S", "6c", 0, 0, 0.4484]], "relaxed_in": "r²SCAN+rVV10", "before_relaxation": {"source": "a calculated one from the Alexandria database", "space_group": "R-3m", "cell": {"a": 3.964, "c": 59.006}, "sites": [["Y", "6c", 0, 0, 0.09], ["Y", "6c", 0, 0, 0.1914], ["Y", "6c", 0, 0, 0.3616], ["Se", "3a", 0, 0, 0], ["Se", "6c", 0, 0, 0.2743], ["S", "6c", 0, 0, 0.4488]]}}, "values": {"formation_energy_eV_per_atom": -1.951, "energy_above_hull_meV_per_atom": 14, "cohesive_energy_eV_per_atom": 5.62, "band_gap_eV": 0.0, "states_at_fermi_level_per_eV_per_atom": 0.45, "unenhanced_sommerfeld_coefficient_mJ_per_K2_per_mol_of_atoms": 1.05, "density_g_per_cm3": 5.27, "volume_Å3_per_atom": 23.89, "magnetic_order": "none", "dimensions_of_bonding": 3, "is_polar": false, "nearest_neighbours_Å": {"Y–S": 2.72, "Y–Se": 2.82}, "neighbours": {"Y1": "3 S at 2.72 Å and 3 Se at 2.90 Å [YS₃Se₃ octahedron, angles 86 to 93°]", "Y2": "3 S at 2.76 Å and 3 Y at 3.69 Å", "Y3": "6 Se (3 at 2.82 and 3 at 2.89 Å) [YSe₆ octahedron, angles 86 to 93°]", "Se1": "6 Y at 2.82 Å", "Se2": "6 Y (3 at 2.89 and 3 at 2.90 Å)", "S": "6 Y (3 at 2.72 and 3 at 2.76 Å)"}, "lowest_mixture_of_other_formulas": [{"formula": "Y2SeS", "space_group": "R-3m", "share_of_atoms": 0.636, "formation_energy_eV_per_atom": -2.19, "structure_is_from": "Alexandria"}, {"formula": "Y6Se5S", "space_group": "C2/m", "share_of_atoms": 0.273, "formation_energy_eV_per_atom": -2.094, "structure_is_from": "Alexandria"}, {"formula": "Y", "share_of_atoms": 0.091}], "energy_above_that_mixture_meV_per_atom": 14}, "notes_on_the_results": {"notes": ["Through its 3 Se and 3 S, Y1 shares edges with 12 Y, and corners with 6 Y (Y–S/Se–Y 179 to 180°). Through its 3 S, Y2 shares edges with 3 Y, and corners with 9 Y (Y–S–Y 91 to 179°). Through its 6 Se, Y3 shares edges with 12 Y, and corners with 6 Y (Y–Se–Y 180°).", "Another structure of this formula, one built by analogy with a form of Y₆C₃S₂, in space group C2/m, lies 7 meV per atom below the crystal. That structure has a formation energy of −1.958 eV per atom and 23.9 Å³ per atom, and is listed with 11 atoms in its primitive cell. On its own mesh of k-points, that structure's gap is zero in r²SCAN+rVV10.", "The relaxed crystal is itself among the listed phases, one from Alexandria.", "No lower state came from starting with parallel or opposed spins. The relaxation ended with a net 0.29 μB in its cell of 11 atoms, which counts as only a trace, so the final run had no spin."]}, "run_times": {"relaxation_and_ground_state": ["The learned potential PET-MAD, first guess at the structure, which DFT may not use (11 atoms): 10 s on 4 vCPUs (AMD EPYC).", "r²SCAN+rVV10 single point, 4 runs (11 atoms): from 11 s (169 k-points, light settings) to 17 s (49 k-points, spin-polarised) on 4 vCPUs (AMD EPYC), summing to 53 s.", "r²SCAN+rVV10 single point, 8 runs: from 5 s (11 atoms, 338 k-points) to 57 s (22 atoms, 98 k-points, spin-polarised, light settings) on 16 vCPUs (AMD EPYC), summing to 2.9 min.", "r²SCAN+rVV10 relaxation (11 atoms, 196 k-points, spin-polarised, 5 steps): 19 s on 16 vCPUs (AMD EPYC).", "r²SCAN+rVV10 single point with band energies (11 atoms, 200 k-points, bands at 118 k-points): 12 s on 16 vCPUs (AMD EPYC).", "Together these used 58 vCPU-minutes."]}}